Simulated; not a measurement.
{"formula": "Ti3Nb3B4", "space_group": "Amm2", "property": "plasma frequency and Fermi velocity", "method": {"name": "r²SCAN", "program": "The DFT code and BoltzTraP2 26.3.1", "known_error": "In our tests on 28 metals, its plasma frequencies missed the measured ones by 13% in the median and were mostly too high, most of all in the magnets Fe and FeSn, at 1.7 and 2.6 times the measured."}, "notes": ["BoltzTraP2 interpolated the bands from 283 irreducible k-points. The sums over the Fermi surface are at 300 K, without spin–orbit coupling. The plasma frequency is Drude's, unscreened. All electrons are taken to have one mean free path λ, which isn't calculated. Correlations that make electrons heavier are left out.", "These are the figures of the magnetic order that is given, and can change much with that order."], "caution": "The crystal's structure or ground state is in some doubt; see the notes after the results.", "structure": {"cell": {"a": 3.259, "b": 8.621, "c": 8.65}, "sites": [["Ti", "2a", 0, 0, 0], ["Ti", "4e", 0.5, 0.2506, 0.0731], ["Nb", "2a", 0, 0, 0.6438], ["Nb", "4d", 0, 0.1801, 0.3226], ["B", "2b", 0.5, 0, 0.2163], ["B", "2b", 0.5, 0, 0.428], ["B", "4e", 0.5, 0.1041, 0.8233]], "relaxed_in": "r²SCAN", "starting_structure": "a calculated one from the Alexandria database"}, "values": {"plasma_frequency_eV": 3.69, "rms_fermi_velocity_1e5_m_per_s": 2.88, "resistivity_times_mean_free_path_1e-16_ohm_m2": 11.4, "lowest_plasma_frequency_eV": 3.41, "highest_plasma_frequency_eV": 4.06, "resistivity_times_mean_free_path_along_best_axis_1e-16_ohm_m2": 9.38, "resistivity_times_mean_free_path_along_worst_axis_1e-16_ohm_m2": 13.1, "spin_polarisation_of_current_percent": 9}, "ground_state": {"method": "r²SCAN", "program": "dft", "energy_above_hull_meV_per_atom": 25, "magnetic_order": "ferromagnetic", "kind_of_order_is_decided_in_this_method": false}, "notes_on_the_results": {"notes": ["The plasma frequency is 4.06 eV along a, 3.55 along c and 3.41 along b, with a root mean square of 3.69.", "The resistivity times λ is 9.38 × 10⁻¹⁶ Ω m² along a, 12.4 along c and 13.1 along b, with a harmonic mean of 11.4.", "The mean plasma frequency is 2.73 eV for the majority spin and 2.48 eV for the minority spin, which add in squares. In these sums the two spins have 0.34 and 0.42 states per eV and atom, with root-mean-square velocities of 3.20 and 2.60 × 10⁵ m/s. With one relaxation time, the current's spin polarisation is 9%, in favour of the majority spin.", "The remaining notes are on the crystal's structure and ground state.", "The magnetic order is undecided, since the lowest states are too close to rank with confidence. DFT often gives a metal weak moments that the real one lacks, so this one's may not be real."]}, "run_times": {"this_property": ["r²SCAN single point with band energies, 3 runs (10 atoms, 704 k-points, spin-polarised): from 14 s (bands at 283 k-points) to 27 s (bands at 320 k-points) on 16 vCPUs (AMD EPYC), summing to 61 s.", "BoltzTraP2, band interpolation and Boltzmann transport, 2 runs (10 atoms, 13 bands): 6 s (105 irreducible k-points) and 7 s (283 irreducible k-points) on 4 vCPUs (AMD EPYC).", "Together these used 17 vCPU-minutes."]}}